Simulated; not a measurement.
{"formula": "C14H17N3S", "space_group": "P-1", "property": "Bader charges", "method": {"name": "r²SCAN+rVV10, with Bader's analysis of the density", "program": "our DFT code", "known_error": "In our tests on over 100 crystals, our DFT code's and VASP's mean charges of an element differed by 0.01 e in the median, and by about 0.3 e at most, in perchlorates, where our DFT code's match a calculation with all the electrons."}, "notes": ["Sites are numbered by element in the order of the structure's list, and are given only where an element's atoms differ by 0.05 e or more.", "A Bader charge is not an oxidation state: in a salt it's usually smaller, and in an alloy it also counts how the atoms share the space.", "Our own script averages the atoms' charges, and gives any maximum of the density on a bond between two like atoms of a non-metal or metalloid to those atoms."], "caution": "The crystal's structure or ground state is in some doubt; see the notes after the results.", "structure": {"cell": {"a": 8.587, "b": 8.328, "c": 10.686, "alpha": 85.18, "beta": 69.2, "gamma": 65.82}, "sites": [["C", "2i", 0.0057, 0.0091, 0.3106], ["C", "2i", 0.0309, 0.1744, 0.1105], ["C", "2i", 0.0621, 0.8401, 0.7566], ["C", "2i", 0.1069, 0.5305, 0.1741], ["C", "2i", 0.1968, 0.0536, 0.0187], ["C", "2i", 0.2311, 0.6975, 0.6732], ["C", "2i", 0.224, 0.23, 0.3969], ["C", "2i", 0.2354, 0.4759, 0.2525], ["C", "2i", 0.277, 0.1115, 0.8933], ["C", "2i", 0.2933, 0.8766, 0.0424], ["C", "2i", 0.2971, 0.2446, 0.504], ["C", "2i", 0.4381, 1.0034, 0.7991], ["C", "2i", 0.4525, 0.7666, 0.9491], ["C", "2i", 0.4689, 0.1752, 0.1771], ["H", "2i", -0.0103, 0.4976, 0.224], ["H", "2i", 0.0341, 0.6989, 0.9264], ["H", "2i", 0.0557, 0.6732, 0.1672], ["H", "2i", 0.0779, 0.3131, 0.4273], ["H", "2i", 0.1629, 0.5423, 0.3531], ["H", "2i", 0.176, 0.4674, 0.0723], ["H", "2i", 0.1959, 0.806, 0.499], ["H", "2i", 0.2106, 0.2471, 0.8715], ["H", "2i", 0.242, 0.8242, 0.1364], ["H", "2i", 0.2277, 0.2017, 0.5986], ["H", "2i", 0.2388, 0.0958, 0.3829], ["H", "2i", 0.2761, 0.3805, 0.5217], ["H", "2i", 0.3471, 0.5176, 0.2065], ["H", "2i", 0.3988, 0.6256, 0.4754], ["H", "2i", 0.4435, 0.1634, 0.4733], ["H", "2i", 0.4918, 0.0562, 0.7056], ["H", "2i", 0.5208, 0.6335, 0.9736], ["N", "2i", 0.0564, 0.8882, 0.3709], ["N", "2i", 0.2822, 0.7165, 0.5412], ["N", "2i", 0.3124, 0.2866, 0.2686], ["S", "2i", 0.3538, 0.5201, 0.7373]], "relaxed_in": "r²SCAN+rVV10", "starting_structure": "a measured one from the Crystallography Open Database"}, "values": {"mean_charges_e": {"C": 0.17, "H": 0.09, "N": -1.3, "S": -0.05}, "charges_of_unlike_sites_e": {"C1": 0.89, "C2": -0.01, "C3": 0.11, "C4": -0.03, "C5": 0.03, "C6": 0.29, "C7": 0.38, "C8": 0.36, "C9": -0.04, "C10": -0.03, "C11": -0.02, "C12": -0.03, "C13": -0.01, "C14": 0.52, "H1": 0.03, "H2": 0.1, "H3": 0.02, "H4": 0.03, "H5": 0.04, "H6": 0.02, "H7": 0.48, "H8": 0.07, "H9": 0.07, "H10": 0.03, "H11": 0.04, "H12": 0.02, "H13": 0.04, "H14": 0.46, "H15": 0.02, "H16": 0.05, "H17": 0.05, "N1": -1.33, "N2": -1.3, "N3": -1.26}, "mean_basin_volumes_Å3": {"C": 10.1, "H": 6.0, "N": 15.7, "S": 32.0}}, "ground_state": {"method": "r²SCAN+rVV10", "program": "our DFT code", "energy_above_hull_meV_per_atom": 174, "magnetic_order": "none"}, "notes_on_the_results": {"notes": ["The remaining notes are on the crystal's structure and ground state.", "Its volume ends 8% smaller and its cell's b ends 6% shorter than in the measured structure from which it began. The calculation leaves out thermal and zero-point expansion.", "In our tests on crystals of molecules, so narrow a gap in r²SCAN+rVV10 was typically 25 to 40% narrower than HSE06's, which may itself be too narrow."]}, "run_times": {"this_property": ["Our DFT code, r²SCAN+rVV10 single point with Bader charges (70 atoms, 75 k-points): 78 s on 16 vCPUs (Intel Xeon)."]}}